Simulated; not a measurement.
{"material": "amorphous Ta₆₉Si₃₁ oxide", "family": "amorphous high-κ oxides", "design": {"base": "Ta", "second": "Si", "second_percent": 31, "third": null, "third_percent": 0, "fourth": null, "fourth_percent": 0, "nitrogen": 0}, "nominal_atomic_percent": {"O": 70.1, "Si": 9.27, "Ta": 20.63}, "method": "One cell of this glass, which learned potentials quenched from the melt and DFT then relaxed. One cell's values scatter about the glass's. Springs kept the hot anions from pairing. So fast a quench leaves more disorder than a real glass has, and the composition may really crystallise or unmix. VASP then calculated the cells in r²SCAN+rVV10 at one k-point, without spin. A cell counts as relaxed if no force is over 0.15 eV/Å. A learned potential proposes how the ions follow a strain or a field, and directions in which it slides are pinned. That can leave one cell's modulus a fifth too high. The moduli are Voigt's averages, an upper bound. Neighbours are counted within 1.32 times the cation's usual distance to its three nearest anions, and their means are over the cations. The mean bond length averages each kind of bond's median. The formation energy is from the elements' crystals and molecules, whose runs had their own cutoff and k-meshes, with no correction. The electrons' responses are plain r²SCAN's. The spectrum is of independent electrons on a finer mesh, with the empty bands raised by HSE06's shift. Tauc's line is fitted where α is 30,000 to 200,000 per cm, and no gap is given where it ends well below the cells' lowest transitions. The index is at 633 nm, from ε∞ in a finite field, with that spectrum's dispersion.", "check_against_measurements": {"summary": "Against measurements on dense films and bulk glasses of oxides and oxynitrides, this method's mean error, and its root-mean-square error in a change, were: density 1% low and 5% (45 cases); Young's modulus 18% low and 21% (29 cases); index 1% high and 3% (34 cases); dielectric constant κ 3% low and 37% (76 cases); Tauc gap 13% low and 23% (31 cases, and 1 with no value). Over amorphous materials of all sorts, they were 1% high and 2% for 50 bond lengths, and 1% high and 13% for 53 coordination numbers. No formation energy or thermal conductivity was compared.", "properties": {"density": {"bar": "met", "least_change_taken_as_resolved": "12%"}, "Young's modulus": {"bar": "missed, with an error in a change of 21% (23% among films), against a bar of 11% and 64% for predicting no change", "least_change_taken_as_resolved": "26%"}, "refractive index": {"bar": "missed, with an error in a change of 4.1% among films, against a bar of 3.5% and 19% for predicting no change", "least_change_taken_as_resolved": "7%"}, "dielectric constant κ": {"bar": "missed, with an error in a change of 37% (45% among films), against a bar of 15% and 90% for predicting no change", "least_change_taken_as_resolved": "57%"}, "Tauc gap": {"bar": "missed, with an error in a change of 23%, against a bar of 9% and 39% for predicting no change", "least_change_taken_as_resolved": "26%"}, "mean bond length": {"bar": "missed, with an error in a change of 2.7% among films, against a bar of 2% and 22% for predicting no change", "least_change_taken_as_resolved": "4%"}, "mean coordination number": {"bar": "missed, with an error in a change of 13% (15% among films), against a bar of 10% and 69% for predicting no change", "least_change_taken_as_resolved": "17%"}}}, "atoms_in_the_cell": {"O": 68, "Si": 9, "Ta": 20}, "density_g_per_cm3": 5.902, "youngs_modulus_gpa": 81.899, "mean_coordination": 5.069, "mean_bond_length_angstrom": 1.861, "formation_energy_ev_per_atom": -2.982, "static_dielectric_constant": 12.447, "refractive_index": 1.904, "tauc_gap_ev": 4.983, "bulk_modulus_gpa": 58.421, "shear_modulus_gpa": 32.336, "electronic_dielectric_constant": 3.501, "hse06_gap_between_levels_at_gamma_ev": 4.824, "failures": [], "structure_from_the_learned_potential": {"cubic_cell_side_angstrom": 11.19, "positions_angstrom": {"O": [[3.898, 2.252, 5.651], [1.942, 5.164, 11.176], [7.7, 0.248, 7.651], [2.986, 4.499, 5.002], [3.686, 5.431, 2.474], [0.141, 7.931, 9.406], [9.892, 2.52, 3.929], [9.056, 10.723, 2.788], [5.788, 1.091, 9.854], [8.06, 4.357, 3.474], [1.93, 3.272, 2.088], [5.665, 6.916, 9.159], [4.749, 7.751, 3.615], [11.011, 10.419, 11.003], [4.289, 2.763, 0.713], [9.343, 11.128, 9.324], [4.678, 7.992, 1.009], [7.341, 6.879, 10.989], [9.945, 6.509, 7.557], [0.437, 4.88, 6.363], [2.787, 6.691, 6.055], [6.548, 9.565, 9.73], [10.34, 1.602, 1.315], [3.243, 7.548, 9.791], [9.568, 5.073, 10.231], [3.96, 0.671, 3.706], [0.472, 1.721, 9.885], [9.602, 3.912, 7.959], [0.795, 8.129, 6.91], [9.683, 9.108, 7.579], [7.529, 2.051, 1.839], [9.084, 5.869, 1.523], [3.172, 9.233, 5.718], [10.851, 4.611, 3.398], [8.098, 0.129, 0.2], [2.665, 0.089, 7.324], [5.541, 0.397, 1.194], [1.458, 10.329, 4.385], [2.648, 0.671, 1.113], [10.845, 3.971, 0.929], [6.432, 9.559, 2.379], [0.705, 1.023, 3.197], [1.678, 5.786, 8.53], [10.766, 8.877, 4.674], [5.113, 10.968, 6.184], [6.968, 7.146, 2.303], [7.244, 4.308, 9.309], [0.021, 0.613, 7.589], [1.885, 3.045, 7.573], [4.141, 4.505, 7.363], [6.533, 4.623, 0.942], [1.962, 7.336, 3.802], [6.35, 2.637, 5.94], [3.896, 9.925, 10.819], [8.926, 2.413, 10.031], [4.433, 5.066, 10.788], [9.689, 0.018, 5.441], [0.004, 6.677, 0.345], [1.844, 8.313, 0.439], [5.289, 5.584, 4.954], [9.145, 8.391, 0.953], [4.387, 9.333, 7.977], [9.211, 4.783, 5.597], [3.076, 1.336, 9.642], [5.358, 3.128, 3.624], [3.09, 9.586, 2.292], [6.78, 0.622, 3.856], [0.183, 9.511, 2.263]], "Si": [[3.779, 10.262, 6.771], [10.729, 7.889, 7.877], [8.844, 3.889, 9.389], [9.512, 4.092, 4.177], [10.219, 5.36, 0.499], [8.134, 7.122, 1.183], [10.115, 5.033, 6.901], [5.684, 8.139, 2.374], [3.316, 8.955, 0.839]], "Ta": [[5.395, 1.21, 5.006], [1.475, 8.506, 5.167], [2.281, 4.968, 6.851], [10.592, 10.592, 3.875], [3.635, 6.299, 4.257], [1.608, 6.722, 10.124], [4.876, 8.559, 9.538], [4.888, 3.874, 5.757], [3.211, 4.311, 1.079], [6.195, 5.465, 10.384], [7.308, 0.062, 9.588], [6.749, 3.557, 2.458], [0.064, 2.889, 2.483], [2.456, 0.093, 2.898], [1.697, 1.417, 8.344], [10.187, 1.037, 10.753], [11.003, 8.797, 0.663], [4.231, 1.016, 11.187], [7.285, 0.06, 2.088], [9.55, 10.958, 7.33]]}}, "structure_relaxed_by_dft": {"cubic_cell_side_angstrom": 11.174, "positions_angstrom": {"O": [[3.828, 2.139, 5.476], [2.037, 5.438, 0.279], [7.48, 10.823, 7.578], [2.963, 4.473, 5.041], [3.817, 5.466, 2.638], [0.201, 7.697, 9.146], [9.911, 2.193, 3.818], [9.074, 10.902, 2.664], [5.694, 1.059, 9.627], [8.131, 4.165, 3.558], [2.061, 3.349, 2.048], [5.731, 6.937, 9.161], [4.716, 7.803, 3.745], [10.63, 10.281, 10.733], [4.299, 2.804, 0.622], [9.092, 0.654, 8.953], [4.608, 7.916, 1.076], [7.38, 6.995, 11.138], [9.724, 6.382, 7.415], [0.474, 4.937, 6.459], [3.025, 6.535, 6.335], [6.513, 9.491, 9.899], [10.573, 1.658, 1.232], [3.232, 7.574, 9.755], [9.56, 5.338, 10.304], [3.994, 0.66, 3.47], [0.385, 1.567, 9.753], [9.777, 3.87, 8.203], [0.534, 7.923, 6.574], [9.608, 9.012, 7.665], [7.546, 2.025, 1.746], [9.11, 5.938, 1.689], [2.937, 9.079, 5.73], [10.841, 4.408, 3.593], [8.16, 0.139, 0.034], [2.731, 0.007, 7.295], [5.593, 0.42, 0.996], [1.417, 10.536, 4.411], [2.628, 0.663, 1.008], [10.945, 4.186, 0.966], [6.382, 9.523, 2.272], [0.864, 1.256, 3.21], [1.816, 5.514, 8.734], [10.607, 9.204, 4.399], [5.0, 10.753, 5.896], [6.916, 7.128, 2.466], [7.329, 4.415, 9.342], [0.08, 0.225, 7.55], [1.78, 2.882, 7.427], [4.162, 4.214, 7.395], [6.62, 4.67, 0.991], [1.886, 7.25, 3.934], [6.283, 2.463, 5.907], [3.925, 9.89, 10.792], [9.029, 2.731, 10.461], [4.517, 5.187, 10.843], [9.544, 0.18, 5.466], [11.154, 6.887, 0.39], [1.786, 8.457, 0.374], [5.306, 5.511, 5.058], [9.166, 8.473, 1.291], [4.468, 9.266, 7.856], [9.264, 4.201, 5.777], [3.02, 1.33, 9.565], [5.374, 3.099, 3.563], [3.081, 9.531, 2.301], [6.748, 0.577, 3.703], [0.376, 10.046, 2.131]], "Si": [[3.727, 10.107, 6.659], [10.593, 7.72, 7.723], [8.922, 4.045, 9.559], [9.519, 3.714, 4.275], [10.222, 5.549, 0.589], [8.129, 7.194, 1.394], [10.126, 4.861, 6.966], [5.608, 8.109, 2.44], [3.309, 8.944, 0.826]], "Ta": [[5.335, 1.1, 4.864], [1.209, 8.634, 4.972], [2.322, 4.842, 6.962], [10.518, 11.087, 3.819], [3.659, 6.341, 4.493], [1.605, 6.75, 10.123], [4.873, 8.567, 9.48], [4.852, 3.746, 5.717], [3.374, 4.469, 1.158], [6.291, 5.577, 10.434], [7.185, 0.006, 9.445], [6.802, 3.518, 2.445], [0.235, 2.994, 2.4], [2.416, 0.078, 2.806], [1.635, 1.27, 8.255], [10.04, 1.097, 10.721], [10.968, 8.965, 0.776], [4.173, 1.079, 11.078], [7.236, 0.036, 1.941], [9.458, 10.843, 7.28]]}}, "run_times": ["melt and quench on the learned potential PET-MAD-S 1.6 (with VASP's single points, to correct its pressure), 6 runs (97 atoms): 3,244 to 5,644 s each on 4 vCPUs (Intel Xeon).", "r²SCAN+rVV10 relaxation in VASP, 6 runs (97 atoms): 358 to 1,249 s each on 16 vCPUs (AMD EPYC, Intel Xeon).", "r²SCAN response to a field in VASP, 4 runs (97 atoms): 1,051 to 2,048 s each on 16 vCPUs (AMD EPYC, Intel Xeon).", "r²SCAN+rVV10 force constants in VASP, 4 runs (97 atoms): 510 to 907 s each on 16 vCPUs (AMD EPYC, Intel Xeon).", "r²SCAN+rVV10 elastic constants in VASP, 6 runs (97 atoms): 760 to 1,517 s each on 16 vCPUs (AMD EPYC, Intel Xeon).", "HSE06 levels in VASP, 4 runs (97 atoms): 183 to 282 s each on 16 vCPUs (AMD EPYC, Intel Xeon).", "r²SCAN optical spectrum in VASP, 4 runs (97 atoms): 427 to 927 s each on 16 vCPUs (AMD EPYC, Intel Xeon).", "r²SCAN response to a field in VASP (again, by damped steps, as the Born charges had missed their sum rule), 2 runs (97 atoms): 2,584 to 3,158 s each on 16 vCPUs (AMD EPYC)."]}